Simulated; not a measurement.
{"formula": "RbCoPuCl6", "space_group": "P312", "property": "Bader charges", "method": {"name": "r²SCAN+U (U = 2.3 eV on Co and 1 eV on Pu), with Bader's analysis of the density", "program": "our DFT code", "known_error": "In our tests on over 100 crystals, our DFT code's and VASP's mean charges of an element differed by 0.01 e in the median, and by about 0.3 e at most, in perchlorates, where our DFT code's match a calculation with all the electrons."}, "notes": ["A Bader charge is not an oxidation state: in a salt it's usually smaller, and in an alloy it also counts how the atoms share the space.", "Our own script averages the atoms' charges, and gives any maximum of the density on a bond between two like atoms of a non-metal or metalloid to those atoms.", "The values leave out spin–orbit coupling.", "The remaining notes are on the crystal's structure and ground state.", "In our tests on five chlorides and bromides, the gap in r²SCAN with a U was up to 1.5 eV too narrow.", "With spin–orbit coupling a gap in r²SCAN+U is usually too narrow, so it needn't be nearer the real one than the gap without.", "r²SCAN+U can choose the wrong magnetic order, or give one to a crystal that really has none."], "caution": "The crystal's structure or ground state is in some doubt; see the notes after the results.", "structure": {"cell": {"a": 6.796, "c": 7.236}, "sites": [["Rb", "1a", 0, 0, 0], ["Co", "1d", "1/3", "2/3", 0.5], ["Pu", "1f", "2/3", "1/3", 0.5], ["Cl", "6l", 0.029, 0.3775, 0.6986]], "relaxed_in": "r²SCAN+U (U = 2.3 eV on Co and 1 eV on Pu)", "starting_structure": "a calculated one from the Alexandria database"}, "values": {"mean_charges_e": {"Rb": 0.9, "Co": 1.29, "Pu": 2.07, "Cl": -0.71}, "mean_basin_volumes_Å3": {"Rb": 29.2, "Co": 10.8, "Pu": 20.7, "Cl": 33.3}}, "ground_state": {"method": "r²SCAN+U", "program": "our DFT code", "energy_above_hull_meV_per_atom": 41, "magnetic_order": "ferrimagnetic", "kind_of_order_is_decided_in_this_method": false}, "notes_on_the_results": {"notes": ["The basins leave out 10% of the cell, where the density is under 0.001 electrons per bohr³.", "The remaining notes are on the crystal's structure and ground state.", "The ground state's moments on plutonium are the spins alone, without the orbital moments that spin–orbit coupling brings. The real moments on plutonium, and their order, may be quite different, or they may vanish.", "The magnetic order is undecided, since the lowest states are too close to rank with confidence.", "An order of the f orbitals shifts atoms by up to 0.02 Å, which is averaged out in the structure that is given."]}, "run_times": {"this_property": ["Our DFT code, r²SCAN+U single point with Bader charges (9 atoms, 192 k-points, spin-polarised): 2.2 min on 16 vCPUs (Intel Xeon)."]}}